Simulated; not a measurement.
{"formula": "C6H18MgN4O12S2", "space_group": "P-1", "property": "relaxed structure and formation energy", "method": {"name": "r²SCAN+rVV10", "program": "dft", "known_error": "On molecular and organic crystals with hydrogen in our tests, none with a Hubbard U, it put 14 formation energies 0.1 eV per atom below their measured enthalpies, and made volumes 5% too small, on average. Its competing phases and elements may have used any of our builds. Put on one zero, their energies agreed within 0.13 meV per atom in nine of ten, but about one magnetic run in fifty ended in another state."}, "notes": ["The hull is built from a list of measured and predicted phases of these elements, in the same method. Most of those were relaxed by a learned potential and then loosely by DFT, which in a few left the potential's cell as it was.", "The formation energy leaves out zero-point energy, which matters with so much hydrogen, and in our tests those of compounds rich in N–H bonds lay 0.06 to 0.19 eV per atom below their measured enthalpies.", "The cohesive energy is relative to free atoms, and not to free molecules.", "An organic compound can lie far above the hull and still keep, since its bonds change only over high barriers.", "The groups are judged by their atoms' distances, and leave out bonds to metals.", "A label such as N1 counts that element's sites, in the structure's order.", "The formation energy is relative to N₂ molecules, H₂ molecules, hcp Mg, graphite, O₂ molecules and orthorhombic S₈.", "Our list of phases has no other structure of this formula, so none was compared.", "In a crystal of molecules, the gap in r²SCAN+rVV10 was typically 35 to 45% narrower than by G₀W₀ in our tests."], "values": {"formation_energy_eV_per_atom": -0.817, "energy_above_hull_meV_per_atom": 163, "cohesive_energy_eV_per_atom": 4.3, "band_gap_eV": 5.18, "gap_is_direct": false, "least_direct_gap_eV": 5.21, "density_g_per_cm3": 1.75, "volume_Å3_per_atom": 9.41, "magnetic_order": "none", "covalent_groups_of_non_metals_per_formula_unit": {"C3H3N2O3S": 2, "H2O": 6}, "dimensions_of_bonding": 0, "is_polar": false, "nearest_neighbours_Å": {"H–O": 0.97, "N–H": 1.02, "H–C": 1.08, "N–C": 1.33, "C–C": 1.39, "O–S": 1.47, "Mg–O": 2.04}, "neighbours": {"N1": "1 H at 1.02 Å, 1 C at 1.34 Å and 1 N at 1.34 Å (C–N–N 113°)", "N2": "1 C at 1.33 Å and 1 N at 1.34 Å (C–N–N 106°)", "H1, H2, H3, H4 and H7": "1 O at 0.97 to 0.98 Å, facing 1 O at 1.79 to 1.88 Å (O–H···O 162 to 176°)", "H5": "1 N at 1.02 Å, facing 1 O at 2.04 Å (N–H···O 151°)", "H6": "1 O at 0.99 Å, facing 1 N at 1.73 Å (O–H···N 173°)", "H8 and H9": "1 C at 1.08 Å", "Mg": "6 O (2 at 2.04, 2 at 2.06 and 2 at 2.07 Å) [MgO₆ octahedron, angles 87 to 93°]", "C1 and C3": "1 H at 1.08 Å, 1 N at 1.33 to 1.34 Å and 1 C at 1.39 to 1.40 Å (N–C–C 106 to 110°)", "C2": "2 C at 1.39 and 1.40 Å (105° apart) and 1 S at 1.73 Å", "O1, O2 and O5": "2 H at 0.97 to 0.99 Å (105 to 108° apart) and 1 Mg at 2.04 to 2.07 Å", "O3, O4 and O6": "1 S at 1.47 Å", "S": "3 O at 1.47 Å and 1 C at 1.73 Å"}, "lowest_mixture_of_other_formulas": [{"formula": "(NH4)2SO4", "space_group": "Pna2_1", "share_of_atoms": 0.698, "formation_energy_eV_per_atom": -0.92, "structure_is_from": "the Materials Project"}, {"formula": "MgCO3", "space_group": "R-3c", "share_of_atoms": 0.116, "formation_energy_eV_per_atom": -2.26, "structure_is_from": "the Materials Project"}, {"formula": "C", "share_of_atoms": 0.116}, {"formula": "H2O", "space_group": "R-3", "share_of_atoms": 0.07, "formation_energy_eV_per_atom": -1.067, "structure_is_from": "the Materials Project"}], "energy_above_that_mixture_meV_per_atom": 163}, "measured": ["Measured at 298 K: a = 7.054 Å, b = 7.731 Å, c = 8.639 Å, α = 72.57°, β = 74.37° and γ = 76.04° (Fernando et al., New Journal of Chemistry, 2010; COD 7053286). The relaxed volume is 5.1% smaller. In the measured cell, the relaxed fractional coordinates put every atom but H within 0.11 Å of its measured place, and every H within 0.30 Å. A measured place of H is often rough, above all where it was found with X-rays, which hardly see H and put it too near the atom that it is bonded to.", "Measured: volume 9.91 Å³/atom (298 K, diffraction)."], "structure": {"cell": {"a": 6.934, "b": 7.622, "c": 8.419, "alpha": 73.9, "beta": 74.73, "gamma": 75.29}, "sites": [["N", "2i", 0.2762, 0.5583, 0.6411], ["N", "2i", 0.3397, 0.4111, 0.7596], ["H", "2i", -0.0032, 0.6961, 0.9101], ["H", "2i", 0.0044, 0.8538, 0.3343], ["H", "2i", 0.1178, 0.6195, 0.0529], ["H", "2i", 0.1838, 0.9651, 0.2583], ["H", "2i", 0.1507, 0.5635, 0.5976], ["H", "2i", 0.2931, 0.1877, 0.8388], ["H", "2i", 0.4031, 0.9841, 0.8268], ["H", "2i", 0.3596, 0.8176, 0.5052], ["H", "2i", 0.4172, 0.6509, 0.1175], ["Mg", "1a", 0, 0, 0], ["C", "2i", 0.3899, 0.6888, 0.597], ["C", "2i", 0.4599, 0.3791, 0.3084], ["C", "2i", 0.4986, 0.5525, 0.2086], ["O", "2i", 0.0821, 0.7308, 0.9675], ["O", "2i", 0.0895, 0.9092, 0.2295], ["O", "2i", 0.1124, 0.2953, 0.4795], ["O", "2i", 0.1709, 0.3819, 0.1732], ["O", "2i", 0.2838, 0.055, 0.8875], ["O", "2i", 0.3443, 0.0813, 0.3148], ["S", "2i", 0.2584, 0.2772, 0.3207]], "relaxed_in": "r²SCAN+rVV10", "before_relaxation": {"source": "a measured one from the Crystallography Open Database", "space_group": "P-1", "cell": {"a": 7.054, "b": 7.731, "c": 8.639, "alpha": 72.57, "beta": 74.37, "gamma": 76.04}, "sites": [["N", "2i", 0.2881, 0.5612, 0.6444], ["N", "2i", 0.3515, 0.4115, 0.7583], ["H", "2i", 0.0141, 0.6988, 0.9222], ["H", "2i", 0.0183, 0.8694, 0.3137], ["H", "2i", 0.1078, 0.6379, 0.0369], ["H", "2i", 0.1637, 0.9554, 0.2534], ["H", "2i", 0.1861, 0.5717, 0.6037], ["H", "2i", 0.294, 0.1588, 0.8442], ["H", "2i", 0.3773, 0.9954, 0.8339], ["H", "2i", 0.3816, 0.8052, 0.5265], ["H", "2i", 0.4126, 0.63, 0.1395], ["Mg", "1a", 0, 0, 0], ["C", "2i", 0.4, 0.691, 0.6016], ["C", "2i", 0.4512, 0.3778, 0.309], ["C", "2i", 0.4891, 0.551, 0.2135], ["O", "2i", 0.0725, 0.7334, 0.9746], ["O", "2i", 0.0887, 0.9111, 0.2241], ["O", "2i", 0.1123, 0.2851, 0.475], ["O", "2i", 0.1655, 0.3821, 0.1796], ["O", "2i", 0.2809, 0.0522, 0.8817], ["O", "2i", 0.337, 0.0862, 0.3101], ["S", "2i", 0.2528, 0.2744, 0.3205]]}}, "notes_on_the_results": {"notes": ["DFT reaches this structure both by itself and after a learned potential has taken the relaxation's first steps. No distortion of lower symmetry was looked for, except any that an order of spins or orbitals brings, so the crystal may be unstable against one.", "Its volume ends 5% smaller than in the measured structure from which it began. The calculation leaves out thermal and zero-point expansion.", "The strongest bonds, judged by their lengths, form separate MgO₆H₁₂ and C₃H₃O₃N₂S groups, and the shortest contact between those is N–H at 1.73 Å. Between atoms other than H it is N–O at 2.71 Å.", "No moments survive from a start with parallel spins.", "The band gap is indirect, from the zone-boundary point k = (0, 0.5, 0.5) to Γ. The least direct gap lies at Γ. Here k is in the reciprocal axes of the conventional cell."]}, "run_times": {"relaxation_and_ground_state": ["The learned potential PET-MAD, first guess at the structure, which DFT may not use (43 atoms): 30 s on 4 vCPUs (AMD EPYC).", "r²SCAN+rVV10 single point, 2 runs (43 atoms, 24 k-points, spin-polarised): 10 to 11 s each on 16 vCPUs (AMD EPYC).", "r²SCAN+rVV10 relaxation, 4 runs (43 atoms): from 15 s (18 k-points, 10 steps) to 24 s (24 k-points, 13 steps) on 16 vCPUs (AMD EPYC), summing to 74 s.", "r²SCAN+rVV10 single point with band energies, 2 runs (43 atoms, 24 k-points): 10 s (bands at 29 k-points) and 21 s (bands at 124 k-points) on 16 vCPUs (AMD EPYC).", "Together these used 36 vCPU-minutes."]}}